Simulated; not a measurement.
{"formula": "Mg2Ni6B", "space_group": "Fm-3m", "property": "electric field gradients and quadrupole couplings", "method": {"name": "r²SCAN", "program": "our DFT code", "known_error": "In our tests on 74 crystals, none a known magnet or with a U, 83 quadrupole couplings lay typically 10% from the measured ones, but small ones can be far off, and in four salts with nearly degenerate d orbitals Fe's Mössbauer splittings were mostly 1.6 to 3 times too large."}, "notes": ["The gradients are for atoms at rest. Vzz is the tensor's principal value of largest size. A coupling is the size of eQVzz/h, for the isotope's tabulated quadrupole moment Q (Stone, IAEA, INDC(NDS)-0833, 2021).", "The gradient at Ni is less sure than the known error says. In our repeats of gradients over 0.3 × 10²¹ V/m² that passed our other checks, our DFT code's and VASP's sizes differed by over a quarter at 17 of 48 sites of Ni and 12 of 44 of Ir, against 4% of all others.", "The gradients are those of the magnetic state, whose order, uneven filling of the orbitals or slight distortion can give a site a gradient or an asymmetry that the structure's symmetry forbids. Where it makes a site's atoms differ, the largest is given. An NQR line leaves out the hyperfine field of that order, which would split it."], "caution": "The crystal's structure or ground state is in some doubt; see the notes after the results.", "values": {"sites": {"Mg": {"Vzz_1e21_V_per_m2": 0.0}, "Ni": {"Vzz_1e21_V_per_m2": 0.37, "asymmetry": 0.0, "Vzz_axis": "along ⟨100⟩ (towards a neighbouring B)", "isotope": "61Ni", "quadrupole_coupling_size_MHz": 1.46, "highest_NQR_line_MHz": 0.731}, "B": {"Vzz_1e21_V_per_m2": 0.0}}}, "structure": {"cell": {"a": 7.384}, "sites": [["Mg", "8c", 0.25, 0.25, 0.25], ["Ni", "24e", 0.2618, 0, 0], ["B", "4a", 0, 0, 0]], "relaxed_in": "r²SCAN", "starting_structure": "a calculated one from the Alexandria database"}, "ground_state": {"method": "r²SCAN", "program": "our DFT code", "energy_above_hull_meV_per_atom": 8, "magnetic_order": "ferromagnetic", "kind_of_order_is_decided_in_this_method": false}, "notes_on_the_results": {"notes": ["Among the atoms of Ni, Vzz lies along 3 different directions.", "By Löwdin's projections, Ni's d orbitals hold 8.94 electrons, and dxy + dx²−y² − (dxz + dyz)/2 − dz² is +0.23, with z along the axis of Vzz. These counts move charge from anions to cations, so they compare only between sites with like neighbours, and to about 0.03 electron. A positive imbalance makes Vzz more positive, but uneven p orbitals, which aren't counted, often outweigh it.", "The remaining notes are on the crystal's structure and ground state.", "The magnetic order is undecided, since the lowest states are too close to rank with confidence. DFT often gives a metal weak moments that the real one lacks, so this one's may not be real."]}, "run_times": {"this_property": ["Our DFT code, r²SCAN single point with electric field gradients (9 atoms, 16×16×16 k-mesh, spin-polarised): 36 s on 16 vCPUs (AMD EPYC).", "Our DFT code, r²SCAN single point with electric field gradients (9 atoms, 12×12×12 k-mesh, spin-polarised): 55 s on 4 vCPUs (AMD EPYC).", "Our DFT code, r²SCAN single point (9 atoms, 1,024 k-points, spin-polarised): 47 s on 4 vCPUs (AMD EPYC).", "Together these used 16 vCPU-minutes."]}}